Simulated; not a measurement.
{"formula": "WRu3", "space_group": "Pmm2", "property": "Bader charges", "method": {"name": "r²SCAN, with Bader's analysis of the density", "program": "our DFT code", "known_error": "In our tests on over 100 crystals, our DFT code's and VASP's mean charges of an element differed by 0.01 e in the median, and by about 0.3 e at most, in perchlorates, where our DFT code's match a calculation with all the electrons."}, "notes": ["Sites are numbered by element in the order of the structure's list, and are given only where an element's atoms differ by 0.05 e or more.", "A Bader charge is not an oxidation state: in a salt it's usually smaller, and in an alloy it also counts how the atoms share the space.", "Our own script averages the atoms' charges, and gives any maximum of the density on a bond between two like atoms of a non-metal or metalloid to those atoms.", "Electrons between the atoms, as in an electride, count as an atom's unless the density has a maximum there.", "The values leave out spin–orbit coupling."], "caution": "The crystal's structure or ground state is in some doubt; see the notes after the results.", "values": {"mean_charges_e": {"W": 0.75, "Ru": -0.25}, "charges_of_unlike_sites_e": {"Ru1": -0.14, "Ru2": -0.28, "Ru3": -0.33}, "mean_basin_volumes_Å3": {"W": 13.4, "Ru": 14.3}}, "structure": {"cell": {"a": 2.76, "b": 4.34, "c": 4.704}, "sites": [["W", "1a", 0, 0, 0], ["Ru", "1b", 0, 0.5, 0.3389], ["Ru", "1c", 0.5, 0, 0.4891], ["Ru", "1d", 0.5, 0.5, 0.8341]], "relaxed_in": "r²SCAN", "starting_structure": "a calculated one from the Alexandria database"}, "ground_state": {"method": "r²SCAN", "program": "our DFT code", "energy_above_hull_meV_per_atom": 40, "magnetic_order": "none"}, "notes_on_the_results": {"notes": ["The remaining notes are on the crystal's structure and ground state.", "The crystal lies 40 meV per atom above another structure of this formula, one from the Materials Project in space group P6_3/mmc."]}, "run_times": {"this_property": ["Our DFT code, r²SCAN single point with Bader charges (4 atoms, 3,740 k-points): 48 s on 4 vCPUs (AMD EPYC)."]}}